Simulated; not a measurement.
{"formula": "LiGeBO4", "space_group": "I-4", "property": "Raman spectrum", "method": {"name": "harmonic modes at Γ, from force constants, Born charges and Raman tensors by perturbation theory in r²SCAN, with Placzek's formula for a powder's areas at 532 nm and 300 K, off resonance", "program": "The DFT code, with our own scripts for the modes, their symmetries and their areas", "known_error": "In our tests on 40 insulators, half of 110 measured Raman lines were met within 1.4%, and nine in ten within 7%; the line of largest area was the one that is measured strongest in 8 of 10 crystals (whose spectra we took from memory), and no efficiency was set against a measured one."}, "notes": ["Strongest means of largest area. Widths aren't calculated, and a narrow line may stand taller.", "Only a few kinds of bond are examined in naming a mode's motion, so it may also stretch others.", "Stability away from Γ wasn't calculated.", "The remaining notes are on the crystal's structure and ground state.", "The gap in r²SCAN is typically 20 to 30% too narrow, by our tests."], "values": {"lines_allowed_by_symmetry": 13, "strongest_line_cm-1": 532, "strongest_line_percent_of_area": 55, "strongest_line_efficiency_1e-9_per_cm_per_sr": 130, "total_efficiency_1e-9_per_cm_per_sr": 240, "lines": [{"frequency_cm-1": 242, "symmetry": "E", "area_percent_of_strongest": 16, "kinetic_energy_and_motion": "O 91%; turns BO₄ groups"}, {"frequency_cm-1": 308, "symmetry": "B", "area_percent_of_strongest": 3, "kinetic_energy_and_motion": "Li 75%, Ge 18%"}, {"frequency_cm-1": 375, "symmetry": "B", "area_percent_of_strongest": "<1", "kinetic_energy_and_motion": "O 55%, Ge 25%, Li 19%"}, {"frequency_cm-1": 414, "symmetry": "A", "area_percent_of_strongest": 2, "kinetic_energy_and_motion": "O 100%; bends BO₄ groups"}, {"frequency_cm-1": 420, "symmetry": "E", "area_percent_of_strongest": "<1", "kinetic_energy_and_motion": "Li 82%"}, {"frequency_cm-1": 474, "symmetry": "E", "area_percent_of_strongest": "<1", "kinetic_energy_and_motion": "O 54%, Ge 25%"}, {"frequency_cm-1": 532, "symmetry": "A", "area_percent_of_strongest": 100, "kinetic_energy_and_motion": "O 100%; turns BO₄ groups"}, {"frequency_cm-1": 602, "symmetry": "B", "area_percent_of_strongest": "<1", "kinetic_energy_and_motion": "O 94%; bends BO₄ groups"}, {"frequency_cm-1": 750, "symmetry": "B", "area_percent_of_strongest": 8, "kinetic_energy_and_motion": "O 78%; bends BO₄ groups"}, {"frequency_cm-1": 801, "symmetry": "E", "area_percent_of_strongest": 19, "kinetic_energy_and_motion": "O 84%; bends BO₄ groups"}, {"frequency_cm-1": 904, "symmetry": "B", "area_percent_of_strongest": 1, "kinetic_energy_and_motion": "B 75%, O 25%; stretches B–O antisymmetrically"}, {"frequency_cm-1": 917, "symmetry": "A", "area_percent_of_strongest": 28, "kinetic_energy_and_motion": "O 100%; stretches B–O symmetrically"}, {"frequency_cm-1": 924, "symmetry": "E", "area_percent_of_strongest": 3, "kinetic_energy_and_motion": "B 75%, O 25%; stretches B–O antisymmetrically"}], "optical_modes_by_where_symmetry_allows_them": {"Raman": "3A", "Raman and infrared": "5B + 5E"}, "mean_electronic_permittivity": 2.87}, "structure": {"cell": {"a": 4.496, "c": 6.909}, "sites": [["Li", "2a", 0, 0, 0], ["Ge", "2b", 0, 0, 0.5], ["B", "2c", 0, 0.5, 0.25], ["O", "8g", 0.1706, 0.287, 0.3679]], "relaxed_in": "r²SCAN", "starting_structure": "a measured one from the Crystallography Open Database"}, "ground_state": {"method": "r²SCAN", "program": "dft", "energy_above_hull_meV_per_atom": 0, "magnetic_order": "none"}, "notes_on_the_results": {"notes": ["In the vibration at 532 cm⁻¹, with the largest move of an atom taken as 0.1 Å, the first-order changes of length include +0.04 Å for B–O (1.47 Å long), +0.06 Å for Ge–O (1.76 Å long) and −0.08 Å for Li–O (1.99 Å long).", "Polar modes are given at their transverse frequencies, with only the Raman area that is scattered within about 15 cm⁻¹ of those. Their longitudinal and oblique waves scatter at other frequencies, up to 1095 cm⁻¹, and are left out of the lines, the total and the shares."]}, "run_times": {"this_property": ["r²SCAN DFPT Γ-point phonons, permittivity and Born charges with their ground state (7 atoms, 5×5×5 k-mesh, further k-points of its own for the field's response): 13 s on 4 vCPUs (AMD EPYC 9R45).", "r²SCAN DFPT Raman tensors and χ⁽²⁾ with their ground state (7 atoms, 4×4×4 k-mesh, further k-points of its own for the field's response): 12 s on 16 vCPUs (AMD EPYC).", "Together these used 4.1 vCPU-minutes."]}}